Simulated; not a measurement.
{"formula": "Nb4Co5Sb5", "space_group": "I-4", "property": "Mössbauer parameters", "of": {"nucleus": "121Sb"}, "method": {"name": "r²SCAN", "program": "dft", "known_error": "In our tests its isomer shifts missed 16 measured ones by 0.5 mm/s on average, and its quadrupole couplings missed 83 measured ones of various elements, three of them Sb's, by 10% in the median."}, "notes": ["The parameters are for atoms at rest. Velocities are for the γ ray of 37.13 keV. The coupling is eQVzz, for the ground level's tabulated quadrupole moment Q of −543 mb (Stone, IAEA, INDC(NDS)-0833, 2021). A site's number counts its element's sites in the structure's order.", "The isomer shift is against InSb, from the density at the nucleus by a straight line that is fitted to the measured shifts of 16 sites. In our tests that line put InSb itself at +0.47 mm/s, and not at zero. How well it ranks similar crystals hasn't been tested.", "Spin–orbit coupling is left out, which can move the gradients at and beside Sb. In our tests it moved some heavy elements' by next to nothing, and Bi's in Bi₂Se₃ by over half."], "caution": "The crystal's structure or ground state is in some doubt; see the notes after the results.", "values": {"sites": {"Sb1": {"isomer_shift_mm_per_s": 2.37, "quadrupole_coupling_mm_per_s": -3.43, "Vzz_1e21_V_per_m2": 7.82, "asymmetry": 0, "Vzz_axis": "along c"}, "Sb2": {"isomer_shift_mm_per_s": 2.53, "quadrupole_coupling_mm_per_s": 3.65, "Vzz_1e21_V_per_m2": -8.32, "asymmetry": 0.76, "Vzz_axis": "at 82° to its shortest bond (to Co)"}}, "mean_isomer_shift_mm_per_s": 2.49}, "structure": {"cell": {"a": 9.275, "c": 5.918}, "sites": [["Nb", "8g", 0.0964, 0.199, 0.2553], ["Co", "2a", 0, 0, 0], ["Co", "8g", 0.1075, 0.7132, 0.4776], ["Sb", "2c", 0, 0.5, 0.25], ["Sb", "8g", 0.0913, 0.218, 0.7562]], "relaxed_in": "r²SCAN", "starting_structure": "a calculated one from the Open Quantum Materials Database"}, "ground_state": {"method": "r²SCAN", "program": "dft", "energy_above_hull_meV_per_atom": 0, "magnetic_order": "none"}, "notes_on_the_results": {"notes": ["By Löwdin's projections, Sb1's valence shell holds 1.52 s and 3.66 p electrons, of which the p orbital along the axis of Vzz holds 1.21 electrons, and the two across it 1.23 each on average; Sb2's valence shell holds 1.50 s and 3.62 p electrons, of which the p orbital along the axis of Vzz holds 1.25 electrons, and the two across it 1.19 each on average. These counts move charge from anions to cations, so they compare only between sites with like neighbours, and to about 0.03 electron. In our tests an imbalance of under 0.2 electron followed the gradient poorly. In a few test crystals an s electron was worth about −19 mm/s of shift, and a p electron +1.", "The remaining notes are on the crystal's structure and ground state.", "Without spin–orbit coupling, a narrow gap in r²SCAN of a compound of Sb, Te, Hg or Tl can be too wide as well as too narrow."]}, "run_times": {"this_property": ["r²SCAN single point with electric field gradients (14 atoms, 160 k-points): 36 s on 4 vCPUs (AMD EPYC).", "r²SCAN single point (14 atoms, 160 k-points): 48 s on 4 vCPUs (AMD EPYC).", "Together these used 5.6 vCPU-minutes."]}}